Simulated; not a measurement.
{"formula": "Bi3Te2Se", "space_group": "P-3m1", "property": "plasma frequency and Fermi velocity", "method": {"name": "r²SCAN+rVV10", "program": "The DFT code and BoltzTraP2 26.3.1", "known_error": "In our tests on 28 metals, its plasma frequencies missed the measured ones by 13% in the median and were mostly too high, most of all in the magnets Fe and FeSn, at 1.7 and 2.6 times the measured."}, "notes": ["BoltzTraP2 interpolated the bands from 3186 irreducible k-points. The sums over the Fermi surface are at 300 K, without spin–orbit coupling. The plasma frequency is Drude's, unscreened. All electrons are taken to have one mean free path λ, which isn't calculated. Correlations that make electrons heavier are left out."], "caution": "Some of these results are doubtful; see the notes after them.", "values": {"plasma_frequency_eV": 0.54, "rms_fermi_velocity_1e5_m_per_s": 3.07, "resistivity_times_mean_free_path_1e-16_ohm_m2": 592, "lowest_plasma_frequency_eV": 0.32, "highest_plasma_frequency_eV": 0.62, "resistivity_times_mean_free_path_along_best_axis_1e-16_ohm_m2": 454, "resistivity_times_mean_free_path_along_worst_axis_1e-16_ohm_m2": null}, "structure": {"cell": {"a": 4.346, "c": 24.463}, "sites": [["Bi", "2c", 0, 0, 0.133], ["Bi", "2d", "1/3", "2/3", 0.2818], ["Bi", "2d", "1/3", "2/3", 0.5345], ["Te", "2c", 0, 0, 0.3532], ["Te", "2d", "1/3", "2/3", 0.0623], ["Se", "2d", "1/3", "2/3", 0.7921]], "relaxed_in": "r²SCAN+rVV10", "starting_structure": "a calculated one from the Open Quantum Materials Database"}, "ground_state": {"method": "r²SCAN+rVV10", "program": "dft", "energy_above_hull_meV_per_atom": 1, "magnetic_order": "none"}, "notes_on_the_results": {"notes": ["The plasma frequency is 0.62 eV in the ab plane and 0.32 along c, with a root mean square of 0.54.", "The resistivity times λ is 454 × 10⁻¹⁶ Ω m² in the ab plane and 1500 along c, with a harmonic mean of 592. A product of over 999 isn't given as a value, since it is only rough, and the k-mesh's noise can make it far too low.", "In this method it has few carriers, whose number rests on a slight overlap of the bands, so these figures are only rough.", "The remaining notes are on the crystal's structure and ground state.", "The ground state's bands, in r²SCAN+rVV10, touch or overlap only slightly, and that functional can close a real gap."]}, "run_times": {"this_property": ["r²SCAN+rVV10 single point with band energies, 12 runs (12 atoms, 144 k-points): from 7 s (bands at 32 k-points) to 1.8 min (bands at 1,593 k-points) on 16 vCPUs (AMD EPYC), summing to 9.1 min.", "BoltzTraP2, band interpolation and Boltzmann transport, 5 runs (12 atoms): from 2 s (5 bands, 32 irreducible k-points) to 10 s (6 bands, 1,117 irreducible k-points) on 4 vCPUs (AMD EPYC), summing to 20 s.", "BoltzTraP2, band interpolation and Boltzmann transport (12 atoms, 6 bands, 3,186 irreducible k-points): 38 s on 32 vCPUs (AMD EPYC).", "Together these used 2.8 vCPU-hours."]}}